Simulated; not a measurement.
{"formula": "Ge4Te3Se", "space_group": "P2/c", "property": "surface energy and band edges", "of": {"face": "(0 1 0)", "termination": "2 Te, with 2 Ge at 0.28 Å beneath it as cut"}, "method": {"name": "r²SCAN+rVV10 on a slab, with HSE06 for the band edges that are marked so", "program": "dft", "known_error": "In our tests on ten faces, ionisation energies were on average 0.4 eV off in HSE06 and 0.8 in r²SCAN, and up to 1.1 and 1.7 too low (MgO), and seven faces' affinities 0.3 and 0.4 eV off on average, and up to 0.9 and 1.2; the surface energy is untested."}, "notes": ["The cut breaks 8.2 Ge–Te (3.08 Å) bonds per nm², besides 8.2 Ge–Te (3.29 Å) contacts, for the two new faces together.", "The slab is bare and stoichiometric. A learned potential (PET-OMat) chose its cut and starting positions, from which r²SCAN+rVV10 relaxed it, with its middle held. A reconstruction may have been missed.", "The values leave out spin–orbit coupling."], "caution": "Some of these results are doubtful; see the notes after them.", "structure": {"cell": {"a": 7.178, "b": 8.523, "c": 7.197, "beta": 109.95}, "sites": [["Ge", "4g", 0.2473, 0.1483, 0.4917], ["Ge", "4g", 0.2679, 0.3413, 0.0157], ["Te", "2e", 0, 0.3722, 0.25], ["Te", "2e", 0, 0.8774, 0.25], ["Te", "2f", 0.5, 0.6231, 0.25], ["Se", "2f", 0.5, 0.1377, 0.25]], "relaxed_in": "r²SCAN+rVV10", "starting_structure": "a calculated one from the Alexandria database", "slab": {"atoms": 48, "thickness_A": 25.6, "surface_cell": {"a": 7.18, "b": 7.2, "gamma": 109.9}}}, "values": {"surface_energy_J_per_m2": 0.36, "ionisation_energy_eV": 4.4, "electron_affinity_eV": 4.08, "ionisation_energy_hse06_eV": 4.46, "electron_affinity_hse06_eV": 3.88, "gap_at_face_eV": 0.32, "tensile_surface_stress_averaged_over_directions_N_per_m": 0.4, "outer_atoms_move_out_from_slab_middle_A": {"Te": 0.1}}, "ground_state": {"method": "r²SCAN+rVV10", "program": "dft", "energy_above_hull_meV_per_atom": 60, "magnetic_order": "none"}, "notes_on_the_results": {"notes": ["Relaxed in a learned potential, the crystal itself gains a little by distorting, which may have lowered this surface energy by up to 0.03 J/m².", "Another cut of this face gives 0.34 J/m².", "The remaining notes are on the crystal's structure and ground state.", "In r²SCAN+rVV10, a gap as narrow as this crystal's is often half the real one, or less."]}, "run_times": {"this_property": ["The learned potential PET-OMat, first guess at the structure, which DFT may not use (16 atoms): 11 s on 4 vCPUs (AMD EPYC).", "The learned potential PET-OMat, screening and relaxations of candidate slabs, 4 runs (at most 128 atoms): from 43 s (1 face) to 6.1 min (15 faces) on 16 vCPUs, summing to 9.3 min.", "r²SCAN+rVV10 relaxation in a fixed cell, 2 runs (16 k-points, cell with vacuum, 5 steps): 4 s (32 atoms) and 6 s (48 atoms) on one H100 GPU.", "r²SCAN+rVV10 relaxation in a fixed cell, 6 runs (cell with vacuum): from 17 s (32 atoms, 9 k-points, 5 steps) to 39 s (48 atoms, 12 k-points, 5 steps) on 16 vCPUs, summing to 3.2 min.", "r²SCAN+rVV10 single point, 10 runs: from 7 s (32 atoms, 9 k-points, cell with vacuum) to 45 s (48 atoms, 16 k-points, cell with vacuum) on 16 vCPUs, summing to 3.5 min.", "r²SCAN+rVV10 single point, 5 runs: from 28 s (16 atoms, 4×4×4 k-mesh) to 64 s (48 atoms, 16 k-points, cell with vacuum) on 4 vCPUs, summing to 3.7 min.", "r²SCAN+rVV10 single point with band energies, 4 runs (48 atoms, 16 k-points, bands at 20 k-points, cell with vacuum): 43 to 79 s each on 16 vCPUs, summing to 4.3 min.", "r²SCAN+rVV10 single point with band energies, 2 runs (16 atoms, bands at 1 k-point): 18 s (48 k-points) and 19 s (40 k-points) on 4 vCPUs (Intel Xeon 6975P-C).", "HSE06 single point with band energies (16 atoms, 40 k-points, bands at 8 k-points): 59 s on 32 vCPUs (Intel Xeon).", "HSE06 single point, 4 runs (32 atoms, cell with vacuum): from 56 s (4 k-points) to 2.5 min (9 k-points) on 16 vCPUs, summing to 6.5 min.", "Together these used 8.0 vCPU-hours and 10 s of an H100.", "These runs were for 4 cuts of its faces together."]}}